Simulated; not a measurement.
{"material": "amorphous C₄₃H₂₉N₁₅Si₁₃ at 1.940 g/cm³", "nominal_atomic_percent": {"C": 43.0, "H": 29.0, "N": 15.0, "Si": 13.0}, "how_its_cells_were_made": "Learned potentials (NEPs) cooled 6 melts of about 126 atoms (starting temperature 3700 to 4000 K) at 8.1 to 35 K/ps, at the stated density. Of several coolings of each, the amorphous one of lowest energy was annealed by the learned potential PET-MAD. The amorphous ones were 6 from NEP89. VASP, in r²SCAN+rVV10 without spin, then relaxed each glass's atoms at 0 K. Springs hindered gas molecules from forming while it was hot. The density is an input. So fast a quench leaves far more dangling bonds than a real film has, and the composition may really crystallise or unmix.", "remarks": ["Some of these results are doubtful; see the notes after them."], "cells": 6, "density": {"method": "It's an input.", "g_per_cm3": 1.94}, "pressure": {"method": "The static pressure at that density, in r²SCAN+rVV10 by our DFT code.", "known_error": "It was within 1.5 GPa of VASP's in 19 films. It depends on the quench, and isn't a prediction of a deposited film's stress.", "gpa": 1.0}, "thermal_conductivity": {"method": "Calculated by the harmonic theory of Allen and Feldman, in r²SCAN+rVV10 without spin, by our plane-wave PAW DFT code. That relaxed each cell's atoms again at its volume, to 0.003 eV/Å, and found its force constants by perturbation theory, at 500 eV and the k-point (¼, ¼, ¼). They were interpolated to 4×4×4 wavevectors. The long-ranged forces of the Born charges are left out in every cell, and the levels there are smeared by 0.05 eV. A mode's diffusivity sums its couplings to the others by the heat flux, and we gave that sum's delta function a Gaussian's standard deviation of 2 to 2.2 meV, which is four spacings of the lower half of the modes. The modes have Bose–Einstein statistics, and the structure is frozen at every temperature. Anharmonicity, the long free paths of sound waves, any electrons' heat and a film's interfaces are left out.", "known_error": "It failed its check, and can read far too low. For 17 films of silicon nitride, silicon and carbon at room temperature, it gave a median 0.7 of the measured value, and 0.4 to 1.0 for eight in ten. It told them apart no better than one constant does. Hydrogenated silicon came out at a third of the measured value, and a bulk diamond-like carbon at under a tenth. Three carbon films read 0.8 to 1.5 at room temperature, and 0.4 to 0.9 at 100 K.", "numerical_tests": "In tests on ten networks' cells, more k-points moved the value at 300 K by 1% or less, and the Born charges' forces by up to 3%. Twice the atoms raised silicon's by 11%. VASP's force constants, with our own sum, agreed within about 1% in one cell.", "at_300_k_w_per_m_k": 0.823, "its_standard_error_over_the_cells": 0.03, "by_cell_at_300_k_w_per_m_k": {"1": 0.745, "2": 0.837, "3": 0.909, "4": 0.752, "5": 0.858, "6": 0.838}, "thermal_diffusivity_at_300_k_mm2_per_s": 0.476, "by_temperature_w_per_m_k": {"100 K": 0.341, "150 K": 0.512, "200 K": 0.644, "250 K": 0.746, "300 K": 0.823, "400 K": 0.93, "500 K": 0.997, "600 K": 1.04}, "notes_on_the_results": {"cautions": ["Cell 5: Its response to a field was very uneven, or off by over 10% by the program's estimate, so it was run again without the field."]}}, "minimum_thermal_conductivity": {"method": "Cahill and Pohl's formula, for comparison, with the speeds of sound from Voigt's averages of VASP's r²SCAN+rVV10 elastic constants. For those a learned potential proposed how the ions follow a strain.", "known_error": "For 17 films, the value at 300 K was a median 0.75 of the measured one, and 0.55 to 1.5 for eight in ten. It told them apart no better than one constant does.", "longitudinal_and_transverse_speeds_km_per_s": [7.85, 4.5], "at_300_k_w_per_m_k": 1.5, "at_high_temperature_w_per_m_k": 2.1}, "thermodynamics": {"method": "Our harmonic sums over the same r²SCAN+rVV10 modes of our DFT code, at constant volume.", "known_error": "They weren't checked against measurements. They leave out anharmonicity, expansion, the glass transition and the configurational entropy.", "heat_capacity_j_per_g_k": {"100 K": 0.24, "150 K": 0.413, "200 K": 0.582, "250 K": 0.743, "300 K": 0.892, "400 K": 1.15, "500 K": 1.34, "600 K": 1.49}, "vibrational_entropy_at_300_k_j_per_k_and_mole_of_atoms": 7.92, "zero_point_energy_mev_per_atom": 185.0}, "vibrations": {"method": "Our sums over the same harmonic r²SCAN+rVV10 modes and Allen–Feldman diffusivities of our DFT code, with the cells pooled. A participation ratio is 1 where all atoms share a mode's energy equally.", "known_error": "They weren't checked against measurements. In four cells of various glasses, VASP's wavenumbers agreed within about 5 cm⁻¹ (root mean square). So small a cell describes the lowest band poorly, and overstates a localised mode's participation ratio.", "columns": ["per cent of the modes", "their mean diffusivity in mm²/s", "per cent of the conductivity at 300 K", "their mean participation ratio at Γ"], "by_wavenumber_per_cm": {"0 to 200": [8.2, 0.833, 34.8, 0.31], "200 to 400": [14.8, 0.562, 36.8, 0.36], "400 to 600": [12.9, 0.407, 17.6, 0.33], "600 to 800": [13.4, 0.25, 7.5, 0.28], "800 to 1000": [13.3, 0.133, 2.5, 0.18], "1000 to 1200": [9.7, 0.074, 0.6, 0.11], "1200 to 1400": [9.1, 0.062, 0.2, 0.1], "1400 to 1600": [6.8, 0.04, 0.1, 0.08], "1600 to 1800": [1.9, 0.008, 0.0, 0.04], "1800 to 2000": [0.1, 0.0, 0.0, 0.02], "2000 to 2200": [0.2, 0.0, 0.0, 0.01], "2200 to 2400": [0.2, 0.0, 0.0, 0.01], "2800 to 3000": [1.0, 0.0, 0.0, 0.01], "3000 to 3200": [6.0, 0.002, 0.0, 0.01], "3200 to 3400": [1.3, 0.001, 0.0, 0.01], "3400 to 3600": [0.9, 0.0, 0.0, 0.01], "3600 to 3800": [0.1, 0.0, 0.0, 0.01]}}, "notes_on_the_results": {"remarks": ["The cells together hold free molecules, which a real film might lose: 1 C2H6."]}, "run_times": ["r²SCAN+rVV10 relaxation, perturbation theory and Allen–Feldman sums in our DFT code, 6 runs (123 to 128 atoms): 549 to 886 s each on 16 vCPUs (AMD EPYC).", "r²SCAN+rVV10 relaxation, perturbation theory with a field and Allen–Feldman sums in our DFT code (123 atoms): 827 s on 16 vCPUs (AMD EPYC)."]}